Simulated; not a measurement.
{"formula": "NaAcCoO4", "space_group": "P2_1/m", "property": "magnetic ordering temperature, exchange couplings and magnons", "method": {"name": "r²SCAN+U (U = 2.3 eV on Co) fit to collinear orders' energies, with a classical Monte Carlo", "program": "The DFT code and UppASD 6.0.2", "known_error": "On oxides and fluorides with a U it was mostly too low, and came within a quarter of the measured ordering temperature for 7 of 9 in our first test but only 1 of 11 in a second, where it gave 0.1 to 2 times the measured one, and it was far too high for a ferromagnetic iodide."}, "notes": ["These values belong to the calculated collinear order, which may well not be the real one, and another order would have others.", "The couplings are from the energies of collinear orders, with the relaxed crystal held. 17 runs were made, in cells of up to 28 atoms. The k-meshes have 18 to 36 points.", "The model leaves out anisotropy, which can hold a collinear order against a small gain.", "The Curie–Weiss temperature is much rougher than an ordering temperature, and can have the wrong sign where couplings compete.", "A coupling's neighbours are the number of such pairs that an atom of its first site has, on average.", "With the same couplings, quantum spins S would have mean-field and Curie–Weiss temperatures (S + 1)/S times as large as these classical ones.", "With a U the couplings and magnons may still be too strong. Classical spins order too low, which can hide that in the temperature.", "The values leave out spin–orbit coupling.", "The remaining notes are on the crystal's structure and ground state.", "In our tests on oxides, the gap in r²SCAN with a U missed measured ones by 0.5 eV on average, and was about as often too wide as too narrow.", "r²SCAN+U can choose the wrong magnetic order, or give one to a crystal that really has none."], "caution": "Some of these results are doubtful; see the notes after them.", "structure": {"cell": {"a": 6.407, "b": 5.643, "c": 7.123, "beta": 96.49}, "sites": [["Na", "2e", 0.087, 0.25, 0.1505], ["Co", "2e", 0.8216, 0.25, 0.6639], ["Ac", "2e", 0.3106, 0.25, 0.6044], ["O", "2e", 0.0473, 0.25, 0.8338], ["O", "2e", 0.9124, 0.25, 0.4356], ["O", "4f", 0.3524, 0.5031, 0.3224]], "relaxed_in": "r²SCAN+U (U = 2.3 eV on Co)", "starting_structure": "a calculated one from the Alexandria database"}, "values": {"neel_temperature_K": null, "mean_field_temperature_K": null, "curie_weiss_temperature_K": -6.4, "model_keeps_the_order": false, "magnon_bandwidth_meV": null, "mean_spins_with_what_they_induce_μB": {"Co": 5.0}, "chief_couplings": [{"pair": "Co–Co", "distance_Å": 4.45, "neighbours": 2, "spins": "half opposed", "J_meV": 4.23}, {"pair": "Co–Co", "distance_Å": 5.31, "neighbours": 2, "spins": "half opposed", "J_meV": 0.33}, {"pair": "Co–Co", "distance_Å": 5.64, "neighbours": 2, "spins": "opposed", "J_meV": -5.3}, {"pair": "Co–Co", "distance_Å": 5.8, "neighbours": 2, "spins": "half opposed", "J_meV": -0.32}, {"pair": "Co–Co", "distance_Å": 6.41, "neighbours": 2, "spins": "parallel", "J_meV": 0.32}, {"pair": "Co–Co", "distance_Å": 7.12, "neighbours": 2, "spins": "opposed", "J_meV": -0.09}]}, "ground_state": {"method": "r²SCAN+U", "program": "dft", "energy_above_hull_meV_per_atom": 172, "magnetic_order": "antiferromagnetic"}, "notes_on_the_results": {"notes": ["They are fitted to E = −Σ J e·e over pairs of unit vectors, so a positive J favours parallel spins. There are 7 couplings, out to 7.2 Å, which take in those of longer bonds. Of the couplings, 1 is too small to tell from none, and taken as none. The fit misses the energies by 0.04 meV per spin, where those energies span 15 meV per spin.", "All of one atom's couplings add up to: Co +11.4 meV. In such a sum each counts as positive where it favours this order. In the model, parallel spins lie 6.5 meV per spin above this order, with the structure held.", "Cooled in UppASD, the model ends in a spiral or canted state, 0.56 meV per spin below this order. That gain is 8.9% of the cooled state's energy. In that state the Co–Co pairs at 4.45 Å that are opposed in this order have a mean cosine of +0.24, and the Co–Co pairs at 4.45 Å that are parallel in this order have a mean cosine of +0.24.", "In a classical Monte Carlo (UppASD) the cooled state orders at 16 K, against 48 K in mean field. Since that state isn't the collinear order that was calculated, neither of its temperatures is given as a value."]}, "run_times": {"this_property": ["r²SCAN+U single point, 15 runs (28 atoms, spin-polarised): from 22 s (18 k-points) to 62 s (24 k-points) on 16 vCPUs (Intel Xeon), summing to 9.9 min.", "r²SCAN+U single point, 2 runs (14 atoms, 36 k-points, spin-polarised): 49 to 64 s each on 4 vCPUs (Intel Xeon).", "UppASD, classical Heisenberg Monte Carlo temperature scan with the model's ground state (4 spins and 24 couplings per cell, supercells of some thousands of spins): 58 s on 16 vCPUs (AMD EPYC).", "Together these used 3.0 vCPU-hours."]}}